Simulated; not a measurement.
{"formula": "Hf3AlB8", "space_group": "P6/mmm", "property": "orbital make-up of the electronic states", "method": {"name": "r²SCAN, with Löwdin's projections of the states", "program": "our DFT code", "known_error": "In our tests on 61 crystals, our DFT code and VASP agreed within 0.05 eV on a centre and 1 point on a share nine times in ten, but another choice of orbitals often changes a share by 10 to 60% of itself, and typically moves a centre by 0.1 eV, or by 0.3 for an early metal's d and 0.7 for a metal's p."}, "notes": ["Our DFT code projects the states on free atoms' orbitals, made orthogonal by Löwdin's method, and our own script averages over energy, so counts and shares are approximate.", "A shell's centre is the mean energy of the middle 80% of its filled states, over all its element's atoms, and its marks are the means around their 10% and 90% points. Its count includes its share of the bonds, so a formally empty shell has one too.", "Energies are from the Fermi level, and states are counted down to −17 eV. A shell may have gaps between its marks, so its centre is a mean and needn't be a level. Weight in a distant band can pull a mark far out, and the centre too.", "Densities of states are of both spins, and are converged to about 5%, except beside narrow peaks and in dips. Those at the Fermi level are averaged over about 0.1 eV, so beside a steep edge they take in its tail.", "The rest of the states lies in shells that aren't named, such as most elements' outer s, or in no orbital, as between the atoms. Most metals' empty p shells aren't projected on, so their neighbours' counts and shares take in part of that weight.", "These states are calculated without spin–orbit coupling, which would split Hf 5d."], "values": {"filled_shells": {"Hf 5d": {"electrons_per_atom": 3.0, "centre_eV": -3.98, "lower_mark_eV": -9.8, "upper_mark_eV": -0.9}, "Al 3p": {"electrons_per_atom": 1.4, "centre_eV": -8.15, "lower_mark_eV": -13.3, "upper_mark_eV": -2.8}, "B 2p": {"electrons_per_atom": 2.6, "centre_eV": -5.2, "lower_mark_eV": -10.1, "upper_mark_eV": -2.1}}, "states_at_the_fermi_level_per_eV_per_atom": 0.13, "mean_states_per_eV_per_atom_in_ranges_from_the_fermi_level": {"−1.5 to 0 eV": 0.15, "−0.3 to 0 eV": 0.14, "0 to 0.3 eV": 0.12, "0 to 1.5 eV": 0.12}, "shares_at_the_fermi_level_percent": {"Hf 5d": 55, "B 2p": 31, "Al 3p": 3, "the rest": 11}, "states_at_the_fermi_level_per_eV_per_atom_of_its_element": {"Hf 5d": 0.29, "Al 3p": 0.042, "B 2p": 0.06}}, "structure": {"cell": {"a": 3.092, "c": 13.857}, "sites": [["Hf", "1a", 0, 0, 0], ["Hf", "2e", 0, 0, 0.2516], ["Al", "1b", 0, 0, 0.5], ["B", "4h", "1/3", "2/3", 0.1263], ["B", "4h", "1/3", "2/3", 0.3835]], "relaxed_in": "r²SCAN", "starting_structure": "a calculated one, made by putting other elements into a structure from the Materials Project or the Crystallography Open Database and relaxing it with the learned potential PET-OMat"}, "ground_state": {"method": "r²SCAN", "program": "our DFT code", "energy_above_hull_meV_per_atom": 50, "magnetic_order": "none"}, "notes_on_the_results": {"notes": ["Within 1.5 eV of the Fermi level the density of states, per eV and atom and averaged over about 0.1 eV, is highest (0.23) at the upper end of that range. Within 1.5 eV of the Fermi level it is lowest (0.067) at +0.50 eV."]}, "run_times": {"this_property": ["Our DFT code, r²SCAN single point with density of states (12 atoms, 507 k-points, 2,880-point k-mesh for the density of states): 12 s on 16 vCPUs (AMD EPYC)."]}}